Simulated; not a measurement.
{"formula": "CaAgSbTe3", "space_group": "P2_1/m", "property": "point defect", "of": {"defect": "interstitial H"}, "method": {"name": "r²SCAN+rVV10 supercell at one k-point, searched from several starting structures in PBEsol, corrected for its size, and set against HSE06's band edges", "program": "VASP 6.6.1, with our DFT code for the band edges and the permittivity, and pydefect 0.10.1 for the correction", "known_error": "Hydrogen's levels were 0.07 eV from measured ones on average in eight semiconductors; formation energies were 0.5 eV off for Schottky and Frenkel pairs, nearly all in halides, and a like calculation of neutral oxygen vacancies was 0.8 eV off."}, "notes": ["Charges from +1 to −1 were calculated, in a supercell of 48 atoms whose images lie 11.6 Å apart. There, at one mean-value k-point, away from Γ, VASP relaxed eleven defect structures with PBEsol, and then, with r²SCAN+rVV10, the best at each charge that the defect held. A relaxation stops, often at its first step in the second functional, once it is predicted to gain under 4 meV more in the first or 8 meV in the second, and that gain is counted. One that runs out of steps may have up to 50 meV left. The size correction (after Kumagai and Oba) uses a static permittivity of 28 to 100 by axis.", "H₂ is taken as no richer than at 1000 K and 1 bar, and all else is at 0 K.", "Only its likeliest places were calculated, so a lower one may have been missed. Only the nearest neighbours are listed, so longer bonds may be left out.", "The remaining notes are on the crystal's structure and ground state.", "r²SCAN+rVV10 puts Cu's and Ag's filled d levels too high, so such a compound's gap is typically 0.6 to 1.1 eV too narrow, and can close.", "With spin–orbit coupling a gap in r²SCAN+rVV10 is usually too narrow, so it needn't be nearer the real one than the gap without."], "values": {"host_band_gap_eV": 1.22, "stable_charges": [1, -1], "transition_levels": [{"charges": "+1/-1", "above_valence_band_eV": 0.7, "below_conduction_band_eV": 0.52}], "formation_energy_with_fermi_level_at_valence_band_top_eV": {"+1": 1.01, "-1": 2.4}, "formation_energy_with_fermi_level_in_mid_gap_eV": 1.62, "growth_for_these_energies": {"favours_the_defect": "most", "chemical_potentials_from_elements_at_0_K_eV": {"H": -0.71}, "in_equilibrium_with": ["H₂ gas at 1000 K and 1 bar"]}}, "structure": {"cell": {"a": 8.771, "b": 4.334, "c": 9.632, "beta": 102}, "sites": [["Ag", "2e", 0.0758, 0.25, 0.0797], ["Ca", "2e", 0.1802, 0.25, 0.7575], ["Sb", "2e", 0.6698, 0.25, 0.6532], ["Te", "2e", 0.0972, 0.25, 0.3831], ["Te", "2e", 0.5792, 0.25, 0.3379], ["Te", "2e", 0.7372, 0.25, 0.9901]], "relaxed_in": "r²SCAN+rVV10", "starting_structure": "a calculated one from the Alexandria database"}, "ground_state": {"method": "r²SCAN+rVV10", "program": "our DFT code", "energy_above_hull_meV_per_atom": 73, "magnetic_order": "none"}, "notes_on_the_results": {"notes": ["Aligned by the mean electrostatic potential, HSE06's valence-band top lies 0.26 eV below r²SCAN+rVV10's, and its conduction-band bottom 0.06 eV above r²SCAN+rVV10's, whose gap is 0.90 eV with the supercell's settings. These values leave out spin–orbit coupling, which narrows the ground state's gap by 0.22 eV. Unless it is said below, a deep level stays put while those edges move, so its depth changes by that edge's shift.", "The level (+1/−1) takes more than one electron at once (negative U), and there the charge 0 lies 0.52 eV higher by a hydrogen-like estimate.", "At a charge of +1, it has 1 Te at 1.66 Å. At a charge of −1, it has 1 Sb at 1.82 Å and 1 Ca at 2.28 Å, and one Sb atom has moved 0.7 Å towards it."]}, "run_times": {"this_property": ["Our DFT code, r²SCAN single point, 2 runs (12 atoms): 12 s (30 k-points) and 23 s (120 k-points) on 4 vCPUs (AMD EPYC).", "Our DFT code, r²SCAN single point with band energies (12 atoms, 72 k-points, bands at 92 k-points): 21 s on 16 vCPUs (AMD EPYC).", "Our DFT code, r²SCAN single point with band energies, 3 runs (12 atoms): from 26 s (72 k-points, bands at 21 k-points) to 33 s (70 k-points, bands at 4 k-points) on 4 vCPUs, summing to 88 s.", "Our DFT code, HSE06 single point with band energies (12 atoms, 48 k-points, bands at 4 k-points): 3.1 min on 16 vCPUs (AMD EPYC).", "Our DFT code, HSE06 single point (12 atoms, 48 k-points): 1.9 min on 16 vCPUs (AMD EPYC).", "Our DFT code, r²SCAN DFPT Γ-point phonons, permittivity and Born charges with their ground state (12 atoms, 72 k-points, 216-point k-mesh for the density and further k-points of its own for the field's response): 8.4 min on 16 vCPUs (Intel Xeon).", "pydefect, finite-size charge corrections, 11 runs: 2 to 3 s each on 4 vCPUs (Intel Xeon), summing to 25 s.", "Its runs, timed or not, include those on the perfect crystal, and any on an element, but not those behind its hull of competing phases."]}}